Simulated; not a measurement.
{"formula": "CaMg6In2", "space_group": "P4/mmm", "property": "relaxed structure and formation energy", "method": {"name": "r²SCAN", "program": "dft", "known_error": "On alloys and other crystals with few anions or none in our tests, it missed measured formation enthalpies by 0.05 eV per atom and volumes by 1.5% on average. Its competing phases and elements may have used any of our builds. Put on one zero, their energies agreed within 0.13 meV per atom in nine of ten, but about one magnetic run in fifty ended in another state."}, "notes": ["A learned potential took the relaxation's first steps, and DFT finished it. No distortion of lower symmetry was looked for, except any that an order of spins or orbitals brings, so the crystal may be unstable against one.", "The hull is built from a list of measured and predicted phases of these elements, in the same method. Most of those were relaxed by a learned potential and then loosely by DFT, which in a few left the potential's cell as it was.", "The states at the Fermi level are averaged over about 0.1 eV.", "A label such as Mg1 counts that element's sites, in the structure's order.", "The formation energy is relative to fcc Ca, hcp Mg and tetragonal In.", "Our list of phases has no other structure of this formula, so none was compared."], "structure": {"cell": {"a": 4.538, "c": 10.892}, "sites": [["Ca", "1a", 0, 0, 0], ["Mg", "1b", 0, 0, 0.5], ["Mg", "1d", 0.5, 0.5, 0.5], ["Mg", "4i", 0, 0.5, 0.2951], ["In", "2h", 0.5, 0.5, 0.1285]], "relaxed_in": "r²SCAN", "before_relaxation": {"source": "a calculated one from the Alexandria database", "space_group": "P4/mmm", "cell": {"a": 4.571, "c": 10.924}, "sites": [["Ca", "1a", 0, 0, 0], ["Mg", "1b", 0, 0, 0.5], ["Mg", "1d", 0.5, 0.5, 0.5], ["Mg", "4i", 0, 0.5, 0.297], ["In", "2h", 0.5, 0.5, 0.129]]}}, "values": {"formation_energy_eV_per_atom": -0.161, "energy_above_hull_meV_per_atom": 37, "cohesive_energy_eV_per_atom": 2.07, "band_gap_eV": 0.0, "states_at_fermi_level_per_eV_per_atom": 0.43, "unenhanced_sommerfeld_coefficient_mJ_per_K2_per_mol_of_atoms": 1.01, "density_g_per_cm3": 3.08, "volume_Å3_per_atom": 24.93, "magnetic_order": "none", "dimensions_of_bonding": 3, "is_polar": false, "nearest_neighbours_Å": {"In–In": 2.8, "Mg–In": 2.91, "Mg–Mg": 3.18, "Ca–In": 3.5}, "neighbours": {"Ca": "8 In at 3.50 Å and 8 Mg at 3.93 Å", "Mg1": "12 Mg (8 at 3.18 and 4 at 3.21 Å) [cuboctahedron]", "Mg2": "12 Mg (8 at 3.18 and 4 at 3.21 Å) [cuboctahedron]", "Mg3": "2 In at 2.91 Å, 8 Mg (4 at 3.18 and 4 at 3.21 Å) and 2 Ca at 3.93 Å", "In": "1 In at 2.80 Å, 4 Mg at 2.91 Å and 4 Ca at 3.50 Å"}, "lowest_mixture_of_other_formulas": [{"formula": "Mg", "share_of_atoms": 0.667}, {"formula": "CaIn2", "space_group": "P6_3/mmc", "share_of_atoms": 0.333, "formation_energy_eV_per_atom": -0.594, "structure_is_from": "the Materials Project"}], "energy_above_that_mixture_meV_per_atom": 37}, "notes_on_the_results": {"notes": ["No moments survive from a start with parallel spins."]}, "run_times": {"relaxation_and_ground_state": ["The learned potential PET-MAD, first guess at the structure, which DFT may not use (9 atoms): 9 s on 4 vCPUs (AMD EPYC).", "r²SCAN single point, 4 runs (9 atoms): from 8 s (144 k-points, light settings) to 14 s (144 k-points, spin-polarised, light settings) on 4 vCPUs (AMD EPYC), summing to 47 s.", "r²SCAN relaxation (9 atoms, 192 k-points, 5 steps): 8 s on 16 vCPUs (AMD EPYC).", "r²SCAN single point with band energies (9 atoms, 196 k-points, bands at 121 k-points): 7 s on 16 vCPUs (AMD EPYC).", "Together these used 7.7 vCPU-minutes."]}}